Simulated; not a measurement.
{"formula": "Ru2ZrGe", "space_group": "Fm-3m", "property": "phonon spectrum", "method": {"name": "harmonic phonons by finite displacements in r²SCAN", "program": "The DFT code for the forces and phonopy 4.13 for the interpolation, with our own scripts for the force constants and sums", "known_error": "In our tests of r²SCAN on insulators without moments, the highest optical frequency at Γ, without any longitudinal shift, was typically 1.3% from the measured one (91 crystals) and the entropy at 298 K 1.2% (62), with nine in ten within about 6 and 4%, but one soft polar mode was 30% too low."}, "notes": ["The force constants are from frozen waves at 6 distinct wavevectors, on a superlattice that is at least 12 Å across.", "The sums over the modes are given whether or not the crystal survives to each temperature, and leave out anharmonicity and thermal expansion.", "An instability between the calculated wavevectors could be missed, as could a weak one to a uniform strain.", "The Debye temperature is that of a Debye spectrum with the same mean frequency, and can lie far from the usual one, which rests on the sound waves.", "The dispersion's lines are in the reciprocal axes of the conventional cell, and run from Γ up to the wave that doubles the primitive cell. A point with * is interpolated, which is least sure for the lowest branches, and can make a real mode imaginary. Without the LO–TO splitting, its longitudinal modes may be too low at ζ = 0, and any interpolated point is less sure.", "The remaining notes are on the crystal's structure and ground state.", "In an intermetallic compound, boride, carbide or silicide of a transition metal, the gap in r²SCAN can be too wide as well as too narrow."], "caution": "Some of these results are doubtful; see the notes after them.", "structure": {"cell": {"a": 6.245}, "sites": [["Ru", "8c", 0.25, 0.25, 0.25], ["Zr", "4a", 0, 0, 0], ["Ge", "4b", 0.5, 0.5, 0.5]], "relaxed_in": "r²SCAN", "starting_structure": "a calculated one from the Materials Project"}, "values": {"has_imaginary_modes": false, "highest_frequency_cm-1": 306, "optical_frequencies_at_gamma_cm-1": [172, 172, 172, 224, 224, 224, 225, 225, 225], "frequencies_at_zone_boundary_cm-1": {"L": [121, 121, 151, 151, 181, 183, 194, 194, 222, 231, 231, 241], "X": [140, 142, 142, 149, 149, 157, 157, 167, 223, 244, 244, 287]}, "dispersion_cm-1": {"(ζ, 0, 0)": {"ζ = 0": [0, 0, 0, 172, 172, 172, 224, 224, 224, 225, 225, 225], "ζ = 1/4*": [42, 42, 85, 171, 171, 182, 209, 209, 220, 233, 233, 247], "ζ = 1/2": [81, 81, 148, 167, 167, 172, 188, 188, 204, 239, 239, 295], "ζ = 3/4*": [116, 116, 150, 160, 160, 169, 169, 180, 194, 242, 242, 303], "ζ = 1": [140, 142, 142, 149, 149, 157, 157, 167, 223, 244, 244, 287]}, "(ζ, ζ, 0)": {"ζ = 0": [0, 0, 0, 172, 172, 172, 224, 224, 224, 225, 225, 225], "ζ = 1/4*": [59, 70, 106, 172, 176, 177, 202, 214, 215, 231, 234, 255], "ζ = 1/2": [108, 111, 153, 167, 169, 181, 188, 192, 205, 231, 240, 265], "ζ = 3/4*": [135, 138, 144, 157, 157, 164, 171, 178, 221, 235, 248, 268], "ζ = 1": [140, 142, 142, 149, 149, 157, 157, 167, 223, 244, 244, 287]}, "(ζ, ζ, ζ)": {"ζ = 0": [0, 0, 0, 172, 172, 172, 224, 224, 224, 225, 225, 225], "ζ = 1/8*": [44, 44, 65, 174, 174, 179, 215, 217, 217, 230, 230, 239], "ζ = 1/4*": [78, 78, 124, 173, 173, 182, 206, 206, 207, 233, 233, 257], "ζ = 3/8*": [105, 105, 162, 162, 166, 193, 197, 198, 198, 233, 233, 256], "ζ = 1/2": [121, 121, 151, 151, 181, 183, 194, 194, 222, 231, 231, 241]}}, "density_of_states": {"bin_width_cm-1": 20, "percent_of_modes": [0, 0, 1, 1, 3, 5, 8, 14, 22, 13, 8, 12, 8, 4, 2, 0]}, "mean_frequency_cm-1": 183, "mean_frequency_by_element_cm-1": {"Ru": 179, "Zr": 207, "Ge": 168}, "debye_temperature_of_the_mean_frequency_K": 351, "widest_gap_cm-1": 0, "zero_point_energy_meV_per_atom": 34.1, "vibrational_free_energy_meV_per_atom": {"50 K": 34, "100 K": 31, "200 K": 16, "298 K": -10, "600 K": -133, "1000 K": -355}, "vibrational_entropy_J_per_K_mol_atoms": {"50 K": 1.6, "100 K": 8.1, "200 K": 20.9, "298 K": 29.9, "600 K": 46.7, "1000 K": 59.3}, "isochoric_heat_capacity_J_per_K_mol_atoms": {"50 K": 4.7, "100 K": 14.5, "200 K": 21.5, "298 K": 23.3, "600 K": 24.5, "1000 K": 24.8}, "isochoric_specific_heat_at_298_K_J_per_g_K": 0.255, "mean_on_site_force_constant_N_per_m": {"Ru": 202, "Zr": 248, "Ge": 127}, "rms_displacement_along_one_axis_at_298_K_Å": {"Ru": 0.057, "Zr": 0.055, "Ge": 0.067}, "rms_displacement_along_one_axis_at_0_K_Å": {"Ru": 0.032, "Zr": 0.032, "Ge": 0.038}}, "ground_state": {"method": "r²SCAN", "program": "dft", "energy_above_hull_meV_per_atom": 0, "magnetic_order": "none"}, "notes_on_the_results": {"notes": ["With so small a gap the electrons are smeared by 0.15 eV, as a metal's are, which can put some of them across it.", "The band gap in r²SCAN is too small for Born charges, so the LO–TO splitting is left out near Γ, and the top of each band of modes may be too low. So may the highest frequency, and any gap between the bands may be too wide or not be real.", "The zone's boundary is listed only where a wave doubles the cell. The softest mode there has 63% of its kinetic energy on Ru and 37% on Zr, and moves the atoms mostly across the wavevector. Zr moves furthest.", "The spectrum has no gap wider than 6 cm⁻¹."]}, "run_times": {"this_property": ["r²SCAN single point (4 atoms, 3,456 k-points): 10 s on 4 vCPUs (AMD EPYC).", "r²SCAN single point, 11 runs: from 28 s (4 atoms, 3,456 k-points) to 3.1 min (16 atoms, 864 k-points) on 16 vCPUs (AMD EPYC), summing to 15 min.", "phonopy, phonon spectrum and thermal properties from given force constants (4 atoms): 2 s on 4 vCPUs (AMD EPYC).", "phonopy, phonon density of states from given force constants (4 atoms): 3 s on 4 vCPUs (AMD EPYC).", "phonopy, phonon dispersion from given force constants (4 atoms): 2 s on 4 vCPUs (AMD EPYC).", "Together these used 4.0 vCPU-hours."]}}